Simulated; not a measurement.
{"formula": "Ba2PmPaS6", "space_group": "P2_1/c", "property": "orbital make-up of the electronic states", "method": {"name": "r²SCAN+rVV10, with Löwdin's projections of the states", "program": "our DFT code", "known_error": "In our tests on 61 crystals, our DFT code and VASP agreed within 0.05 eV on a centre and 1 point on a share nine times in ten, but another choice of orbitals often changes a share by 10 to 60% of itself, and typically moves a centre by 0.1 eV, or by 0.3 for an early metal's d and 0.7 for a metal's p."}, "notes": ["Our DFT code projects the states on free atoms' orbitals, made orthogonal by Löwdin's method, and our own script averages over energy, so counts and shares are approximate.", "A shell's centre is the mean energy of the middle 80% of its filled states, over all its element's atoms, and its marks are the means around their 10% and 90% points. Its count includes its share of the bonds, so a formally empty shell has one too.", "Energies are from the valence-band top, and states are counted down to −12 eV, or −17 for Ba 5p, Pm 5d, Pa 6d and S 3p. A shell may have gaps between its marks, so its centre is a mean and needn't be a level. Weight in a distant band can pull a mark far out, and the centre too.", "In reality the 5f states of Pa are much changed by spin–orbit coupling and by correlation, which are left out, so their figures are only a rough guide.", "The shares of the highest filled and the lowest empty state are means over any states that are degenerate with them. Those within 0.3 eV can differ, since a flatter band nearby can outweigh that state.", "The rest of the states lies in shells that aren't named, such as most elements' outer s, or in no orbital, as between the atoms. Most metals' empty p shells aren't projected on, so their neighbours' counts and shares take in part of that weight.", "The empty d shell of Ba is projected on for the shares, and not for the counts.", "The d shells of Ba, Pm and Pa are wide enough to take in part of the neighbours' states, so their weight in the filled states can be too high.", "These states are calculated without spin–orbit coupling, which would split Ba 5p.", "The remaining notes are on the crystal's structure and ground state.", "Few compounds of Pa have been made, so a missing competing phase is likelier than usual.", "Pm is calculated as trivalent, with its 4f electrons held in the core, so their moment and levels are left out. Its PAW file is pslibrary's, regenerated with an added f projector that was set by agreement with VASP.", "The gap in r²SCAN+rVV10 is usually too narrow, but the 4f levels that are left out, above all Pr's and Tb's, can really lie inside a wide gap, and make the real one narrower still.", "With spin–orbit coupling a gap in r²SCAN+rVV10 is usually too narrow, so it needn't be nearer the real one than the gap without.", "The ground state's values with spin–orbit coupling are our DFT code's without it, plus the changes that VASP finds in r²SCAN, since our DFT code can't add it with our PAW files that hold 4f electrons in the core."], "caution": "The crystal's structure or ground state is in some doubt; see the notes after the results.", "structure": {"cell": {"a": 7.213, "b": 7.546, "c": 12.658, "beta": 124.76}, "sites": [["Ba", "4e", 0.2686, 0.0665, 0.7497], ["Pm", "2a", 0, 0, 0], ["Pa", "2d", 0.5, 0, 0.5], ["S", "4e", 0.1628, 0.0248, 0.2571], ["S", "4e", 0.2523, 0.6927, 0.048], ["S", "4e", 0.3608, 0.2074, 0.0503]], "relaxed_in": "r²SCAN+rVV10", "starting_structure": "a calculated one from the Alexandria database"}, "values": {"filled_shells": {"Ba 5p": {"electrons_per_atom": 6.0, "centre_eV": -11.69, "lower_mark_eV": -12.2, "upper_mark_eV": -10.5}, "Pm 5d": {"electrons_per_atom": 1.9, "centre_eV": null, "lower_mark_eV": null, "upper_mark_eV": -0.9}, "Pa 6d": {"electrons_per_atom": 2.8, "centre_eV": null, "lower_mark_eV": null, "upper_mark_eV": -1.4}, "Pa 5f": {"electrons_per_atom": 1.7, "centre_eV": -0.91, "lower_mark_eV": -2.7, "upper_mark_eV": -0.4}, "S 3p": {"electrons_per_atom": 4.8, "centre_eV": -1.31, "lower_mark_eV": -2.6, "upper_mark_eV": -0.3}}, "shares_within_0.3_eV_of_the_valence_band_top_percent": {"S 3p": 90, "Ba 5d": 4, "Pa 5f": 2, "Pm 5d": 1, "the rest": 3}, "shares_within_0.3_eV_of_the_conduction_band_bottom_percent": {"Pa 5f": 89, "Pm 5d": 5, "S 3p": 2, "Ba 5d": 2, "Pa 6d": 1, "the rest": 1}, "shares_of_the_highest_filled_state_percent": {"S 3p": 94, "Pa 5f": 1, "Ba 5d": 1, "Pm 5d": 1, "the rest": 3}, "shares_of_the_lowest_empty_state_percent": {"Pa 5f": 94, "Pm 5d": 3, "Ba 5d": 2, "the rest": 1}}, "ground_state": {"method": "r²SCAN+rVV10", "program": "our DFT code", "energy_above_hull_meV_per_atom": 0, "magnetic_order_without_4f_moments": "none"}, "notes_on_the_results": {"notes": ["Part of Pm 5d lies far down, among the s bands, which pull its lower mark down to −10.9 eV, and can pull its centre too, which comes out at −2.84 eV, so neither is given as a value.", "Part of Pa 6d lies far down, among the s bands, which pull its lower mark down to −11.4 eV, and can pull its centre too, which comes out at −3.85 eV, so neither is given as a value.", "The highest energy at which Ba 5p holds most of the states is −11.53 eV, with no empty range between that and the next filled states.", "The remaining notes are on the crystal's structure and ground state.", "The ground state's band edges weren't searched for again with spin–orbit coupling, so its gap with that may be too wide."]}, "run_times": {"this_property": ["Our DFT code, r²SCAN+rVV10 single point with density of states, 2 runs (20 atoms, 48 k-points, 384-point k-mesh for the density of states): 52 s to 1.9 min each on 16 vCPUs.", "Of these, the runs added for the analysis of the shells (methods run: r²SCAN+rVV10) used 31 vCPU-minutes.", "Of these, the runs added for the analysis of the band edges (methods run: r²SCAN+rVV10) used 14 vCPU-minutes.", "A calculation may also rest on runs that weren't added for it."]}}